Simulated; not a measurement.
{"formula": "C8H22MnSi2", "space_group": "P-1", "property": "electric field gradients and quadrupole couplings", "method": {"name": "r²SCAN+rVV10", "program": "dft", "known_error": "In our tests on 74 crystals, none a known magnet or with a U, 83 quadrupole couplings lay typically 10% from the measured ones, but small ones can be far off, and in four salts with nearly degenerate d orbitals Fe's Mössbauer splittings were mostly 1.6 to 3 times too large."}, "notes": ["The gradients are for atoms at rest. Vzz is the tensor's principal value of largest size. A coupling is the size of eQVzz/h, for the isotope's tabulated quadrupole moment Q (Stone, IAEA, INDC(NDS)-0833, 2021). A site's number counts its element's sites in the structure's order.", "The gradients are those of the magnetic state, whose order, uneven filling of the orbitals or slight distortion can give a site a gradient or an asymmetry that the structure's symmetry forbids. Where it makes a site's atoms differ, the largest is given. An NQR line leaves out the hyperfine field of that order, which would split it.", "Our tests had no ²H. Where water or a CH₃, NH₃ or NH₄ group turns, a measured coupling is an average, and can be far smaller.", "The remaining notes are on the crystal's structure and ground state.", "Without a U, the gap in r²SCAN+rVV10 of a compound with moments on an open d shell can be several times too narrow.", "r²SCAN+rVV10 can choose the wrong magnetic order, or give one to a crystal that really has none."], "caution": "Some of these results are doubtful; see the notes after them.", "structure": {"cell": {"a": 5.555, "b": 10.14, "c": 10.914, "alpha": 106.69, "beta": 101.99, "gamma": 91.19}, "sites": [["Mn", "2i", 0.2487, 0.4788, 0.4992], ["Si", "2i", 0.0421, 0.2132, 0.2344], ["Si", "2i", 0.4356, 0.3197, 0.724], ["C", "2i", 0.0622, 0.6595, 0.6272], ["C", "2i", 0.1911, 0.2965, 0.1327], ["C", "2i", 0.2324, 0.1555, 0.6365], ["C", "2i", 0.231, 0.9032, 0.8784], ["C", "2i", 0.268, 0.101, 0.2984], ["C", "2i", 0.262, 0.442, 0.8302], ["C", "2i", 0.297, 0.7214, 0.1607], ["C", "2i", 0.4508, 0.6048, 0.3946], ["H", "2i", 0.0674, 0.1691, 0.5683], ["H", "2i", 0.0838, 0.3753, 0.1027], ["H", "2i", 0.0833, 0.4574, 0.7745], ["H", "2i", 0.1278, 0.7295, 0.578], ["H", "2i", 0.1712, 0.1156, 0.709], ["H", "2i", 0.1796, 0.97, 0.9655], ["H", "2i", 0.2314, 0.6292, 0.6834], ["H", "2i", 0.1944, 0.05, 0.36], ["H", "2i", 0.2096, 0.2178, 0.0433], ["H", "2i", 0.2277, 0.3992, 0.9068], ["H", "2i", 0.1925, 0.6262, 0.0946], ["H", "2i", 0.1698, 0.7843, 0.2116], ["H", "2i", 0.3069, 0.9694, 0.8299], ["H", "2i", 0.3326, 0.076, 0.5818], ["H", "2i", 0.3077, 0.0205, 0.2159], ["H", "2i", 0.286, 0.54, 0.3272], ["H", "2i", 0.3803, 0.8447, 0.9119], ["H", "2i", 0.3758, 0.344, 0.1855], ["H", "2i", 0.3647, 0.543, 0.879], ["H", "2i", 0.3799, 0.6956, 0.4552], ["H", "2i", 0.3624, 0.7771, 0.1], ["H", "2i", 0.4434, 0.1587, 0.3552]], "relaxed_in": "r²SCAN+rVV10", "starting_structure": "a measured one from the Crystallography Open Database"}, "values": {"sites": {"Mn": {"Vzz_1e21_V_per_m2": -10.6, "asymmetry": 0.29, "Vzz_axis": "at 32° to its shortest bond (to C)", "isotope": "55Mn", "quadrupole_coupling_size_MHz": 84.8, "highest_NQR_line_MHz": 25.0}, "Si1": {"Vzz_1e21_V_per_m2": 0.84, "asymmetry": 0.28}, "Si2": {"Vzz_1e21_V_per_m2": 0.83, "asymmetry": 0.04}, "C1": {"Vzz_1e21_V_per_m2": -1.6, "asymmetry": 0.96}, "C2": {"Vzz_1e21_V_per_m2": -1.19, "asymmetry": 0.15}, "C3": {"Vzz_1e21_V_per_m2": -1.23, "asymmetry": 0.05}, "C4": {"Vzz_1e21_V_per_m2": -1.24, "asymmetry": 0.03}, "C5": {"Vzz_1e21_V_per_m2": -1.19, "asymmetry": 0.12}, "C6": {"Vzz_1e21_V_per_m2": -1.28, "asymmetry": 0.06}, "C7": {"Vzz_1e21_V_per_m2": -1.27, "asymmetry": 0.08}, "C8": {"Vzz_1e21_V_per_m2": -1.54, "asymmetry": 0.92}, "H1": {"Vzz_1e21_V_per_m2": 2.9, "asymmetry": 0.03, "isotope": "2H", "quadrupole_coupling_size_MHz": 0.2, "highest_NQR_line_MHz": 0.152}, "H2": {"Vzz_1e21_V_per_m2": 2.88, "asymmetry": 0.03, "isotope": "2H", "quadrupole_coupling_size_MHz": 0.199, "highest_NQR_line_MHz": 0.151}, "H3": {"Vzz_1e21_V_per_m2": 2.91, "asymmetry": 0.03, "isotope": "2H", "quadrupole_coupling_size_MHz": 0.201, "highest_NQR_line_MHz": 0.152}, "H4": {"Vzz_1e21_V_per_m2": 2.82, "asymmetry": 0.06, "isotope": "2H", "quadrupole_coupling_size_MHz": 0.195, "highest_NQR_line_MHz": 0.15}, "H5": {"Vzz_1e21_V_per_m2": 2.86, "asymmetry": 0.03, "isotope": "2H", "quadrupole_coupling_size_MHz": 0.198, "highest_NQR_line_MHz": 0.15}, "H6": {"Vzz_1e21_V_per_m2": 2.88, "asymmetry": 0.03, "isotope": "2H", "quadrupole_coupling_size_MHz": 0.199, "highest_NQR_line_MHz": 0.151}, "H7": {"Vzz_1e21_V_per_m2": 2.65, "asymmetry": 0.06, "isotope": "2H", "quadrupole_coupling_size_MHz": 0.183, "highest_NQR_line_MHz": 0.14}, "H8": {"Vzz_1e21_V_per_m2": 2.87, "asymmetry": 0.03, "isotope": "2H", "quadrupole_coupling_size_MHz": 0.199, "highest_NQR_line_MHz": 0.151}, "H9": {"Vzz_1e21_V_per_m2": 2.84, "asymmetry": 0.03, "isotope": "2H", "quadrupole_coupling_size_MHz": 0.197, "highest_NQR_line_MHz": 0.149}, "H10": {"Vzz_1e21_V_per_m2": 2.84, "asymmetry": 0.03, "isotope": "2H", "quadrupole_coupling_size_MHz": 0.196, "highest_NQR_line_MHz": 0.149}, "H11": {"Vzz_1e21_V_per_m2": 2.88, "asymmetry": 0.03, "isotope": "2H", "quadrupole_coupling_size_MHz": 0.199, "highest_NQR_line_MHz": 0.151}, "H12": {"Vzz_1e21_V_per_m2": 2.89, "asymmetry": 0.03, "isotope": "2H", "quadrupole_coupling_size_MHz": 0.2, "highest_NQR_line_MHz": 0.151}, "H13": {"Vzz_1e21_V_per_m2": 2.88, "asymmetry": 0.03, "isotope": "2H", "quadrupole_coupling_size_MHz": 0.199, "highest_NQR_line_MHz": 0.151}, "H14": {"Vzz_1e21_V_per_m2": 2.87, "asymmetry": 0.03, "isotope": "2H", "quadrupole_coupling_size_MHz": 0.198, "highest_NQR_line_MHz": 0.15}, "H15": {"Vzz_1e21_V_per_m2": 2.87, "asymmetry": 0.03, "isotope": "2H", "quadrupole_coupling_size_MHz": 0.198, "highest_NQR_line_MHz": 0.15}, "H16": {"Vzz_1e21_V_per_m2": 2.68, "asymmetry": 0.06, "isotope": "2H", "quadrupole_coupling_size_MHz": 0.185, "highest_NQR_line_MHz": 0.141}, "H17": {"Vzz_1e21_V_per_m2": 2.89, "asymmetry": 0.03, "isotope": "2H", "quadrupole_coupling_size_MHz": 0.2, "highest_NQR_line_MHz": 0.151}, "H18": {"Vzz_1e21_V_per_m2": 2.9, "asymmetry": 0.03, "isotope": "2H", "quadrupole_coupling_size_MHz": 0.2, "highest_NQR_line_MHz": 0.152}, "H19": {"Vzz_1e21_V_per_m2": 2.87, "asymmetry": 0.04, "isotope": "2H", "quadrupole_coupling_size_MHz": 0.198, "highest_NQR_line_MHz": 0.15}, "H20": {"Vzz_1e21_V_per_m2": 2.82, "asymmetry": 0.06, "isotope": "2H", "quadrupole_coupling_size_MHz": 0.195, "highest_NQR_line_MHz": 0.149}, "H21": {"Vzz_1e21_V_per_m2": 2.86, "asymmetry": 0.04, "isotope": "2H", "quadrupole_coupling_size_MHz": 0.197, "highest_NQR_line_MHz": 0.15}, "H22": {"Vzz_1e21_V_per_m2": 2.9, "asymmetry": 0.03, "isotope": "2H", "quadrupole_coupling_size_MHz": 0.201, "highest_NQR_line_MHz": 0.152}}}, "ground_state": {"method": "r²SCAN+rVV10", "program": "dft", "energy_above_hull_meV_per_atom": 85, "magnetic_order": "antiferromagnetic"}, "notes_on_the_results": {"notes": ["By Löwdin's projections, Mn's d orbitals hold 5.35 electrons, and dxy + dx²−y² − (dxz + dyz)/2 − dz² is −0.10, with z along the axis of Vzz. These counts move charge from anions to cations, so they compare only between sites with like neighbours, and to about 0.03 electron. A positive imbalance makes Vzz more positive, but uneven p orbitals, which aren't counted, often outweigh it.", "Where the asymmetry is near 1, Vzz's sign and axis say little.", "The remaining notes are on the crystal's structure and ground state.", "Its volume ends 8% smaller than in the measured structure from which it began. The calculation leaves out thermal and zero-point expansion."]}, "run_times": {"this_property": ["r²SCAN+rVV10 single point with electric field gradients (66 atoms, 72 k-points, spin-polarised): 2.0 min on 16 vCPUs (AMD EPYC).", "r²SCAN+rVV10 single point (66 atoms, 72 k-points, spin-polarised): 2.2 min on 16 vCPUs (AMD EPYC).", "Together these used 66 vCPU-minutes."]}}